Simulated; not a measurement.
{"formula": "Au3InBi2", "space_group": "Cmcm", "property": "relaxed structure and formation energy", "method": {"name": "r²SCAN+rVV10", "program": "dft"}, "notes": ["A learned potential took the relaxation's first steps, and DFT finished it. No distortion of lower symmetry was looked for, except any that an order of spins or orbitals brings, so the crystal may be unstable against one.", "The hull is built from a list of measured and predicted phases of these elements, in the same method. Most of those were relaxed by a learned potential and then loosely by DFT, which in a few left the potential's cell as it was.", "In our tests the cohesive energies of 22 transition metals missed by 0.4 eV per atom on average, and a compound carries its elements' errors in proportion.", "Without spin–orbit coupling, which lowers free atoms of Tl, Pb, Bi and Po, the cohesive energy is too high.", "The states at the Fermi level are averaged over about 0.1 eV.", "A label such as Au1 counts that element's sites, in the structure's order.", "The formation energy is relative to fcc Au, fcc In and rhombohedral Bi.", "Our list of phases has no other structure of this formula, so none was compared."], "structure": {"cell": {"a": 13.521, "b": 7.731, "c": 5.556}, "sites": [["Au", "4a", 0, 0, 0], ["Au", "8e", 0.3472, 0, 0], ["In", "4c", 0, 0.3236, 0.25], ["Bi", "8g", 0.1699, 0.8343, 0.25]], "relaxed_in": "r²SCAN+rVV10", "before_relaxation": {"source": "a calculated one from the Alexandria database", "space_group": "Cmcm", "cell": {"a": 13.766, "b": 7.862, "c": 5.624}, "sites": [["Au", "4a", 0, 0, 0], ["Au", "8e", 0.3456, 0, 0], ["In", "4c", 0, 0.3242, 0.25], ["Bi", "8g", 0.1699, 0.8373, 0.25]]}}, "values": {"formation_energy_eV_per_atom": -0.094, "energy_above_hull_meV_per_atom": 3, "cohesive_energy_eV_per_atom": 3.29, "band_gap_eV": 0.0, "states_at_fermi_level_per_eV_per_atom": 0.33, "unenhanced_sommerfeld_coefficient_mJ_per_K2_per_mol_of_atoms": 0.78, "density_g_per_cm3": 12.85, "volume_Å3_per_atom": 24.2, "magnetic_order": "none", "formation_energy_with_spin_orbit_eV_per_atom": -0.072, "band_gap_with_spin_orbit_eV": 0.0, "states_at_fermi_level_with_spin_orbit_per_eV_per_atom": 0.28, "dimensions_of_bonding": 3, "is_polar": false, "nearest_neighbours_Å": {"Au–Au": 2.78, "Au–In": 2.84, "Au–Bi": 2.94}, "neighbours": {"Au1": "2 Au at 2.78 Å, 2 In at 2.86 Å and 4 Bi at 2.97 Å", "Au2": "2 Au at 2.78 Å, 2 In at 2.84 Å and 4 Bi (2 at 2.94 and 2 at 3.05 Å)", "In": "6 Au (4 at 2.84 and 2 at 2.86 Å)", "Bi": "6 Au (2 at 2.94, 2 at 2.97 and 2 at 3.05 Å)"}, "shortest_distances_of_other_pairs_Å": {"Bi–Bi": 3.76, "In–Bi": 3.81, "In–In": 3.89}, "lowest_mixture_of_other_formulas": [{"formula": "Au3In", "space_group": "Pmmn", "share_of_atoms": 0.667, "formation_energy_eV_per_atom": -0.146, "structure_is_from": "the Materials Project"}, {"formula": "Bi", "share_of_atoms": 0.333}], "energy_above_that_mixture_meV_per_atom": 3}, "notes_on_the_results": {"notes": ["The values with spin–orbit coupling rest on a further run, with no atom moved. All the others leave it out. In our tests on four compounds of Pb, formation energies lay 0.12 eV per atom below measured enthalpies on average without the coupling, and 0.03 below with it. The coupling's change in the states at the Fermi level is only rough, above all near a band's edge, since its tetrahedra aren't corrected for the bands' curvature.", "The relaxed crystal is itself among the listed phases, one from Alexandria.", "No lower state came from starting with parallel spins."], "on_the_method": {"known_error": "On compounds with a large volume per atom in our tests, it missed measured formation enthalpies by 0.06 eV per atom and volumes by 1.7% on average. Its competing phases and elements may have used any of our builds. Put on one zero, their energies agreed within 0.13 meV per atom in nine of ten, but about one magnetic run in fifty ended in another state."}}, "run_times": {"relaxation_and_ground_state": ["The learned potential PET-MAD, first guess at the structure, which DFT may not use (12 atoms): 16 s on 4 vCPUs (AMD EPYC).", "r²SCAN+rVV10 single point, 4 runs (12 atoms): from 10 s (120 k-points, light settings) to 65 s (320 k-points) on 4 vCPUs (Intel Xeon), summing to 2.1 min.", "r²SCAN+rVV10 single point (12 atoms, 120 k-points, spin-polarised, light settings): 9 s on 16 vCPUs (AMD EPYC).", "r²SCAN+rVV10 relaxation (12 atoms, 175 k-points, 5 steps): 32 s on 4 vCPUs (AMD EPYC).", "r²SCAN+rVV10 relaxation (12 atoms, 320 k-points, 4 steps): 4 s on one H100 GPU.", "r²SCAN+rVV10 single point with band energies (12 atoms, 175 k-points, bands at 137 k-points): 25 s on 4 vCPUs (Intel Xeon 6975P-C).", "r²SCAN+rVV10 single point with density of states (12 atoms, 90 k-points, 720-point k-mesh for the density of states): 35 s on 4 vCPUs (Intel Xeon 6975P-C).", "r²SCAN+rVV10+SOC single point with density of states (12 atoms, 90 k-points, 720-point k-mesh for the density of states): 6 s on one H100 GPU.", "Together these used 18 vCPU-minutes and 10 s of an H100."]}}